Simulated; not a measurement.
{"formula": "SnTe", "space_group": "Fm-3m", "property": "relaxed structure and ground state", "method": {"name": "PBE", "program": "dft", "in_general": "The crystal is relaxed with density functional theory in a plane-wave PAW code, using PBE, a GGA functional, with spin. DFT starts from a learned potential's guess (PET-MAD or PET-OMat) where that lies near the starting structure, and from the starting structure too where the guess goes far. A few collinear magnetic orders are tried wherever a moment survives, and the relaxation keeps the starting symmetry unless such an order lowers it. All this is at 0 K, for perfectly ordered crystals, without zero-point energy, spin–orbit coupling, a Hubbard U or long-range dispersion forces.", "caveats": ["Spin–orbit coupling, which is left out, may narrow or close this gap. In our tests on 257 tellurides, pooled over methods from PBE and r²SCAN to hybrids and G₀W₀, it took 0.2 eV off the gap in the median, and up to 0.6."]}, "structure": {"cell": {"a": 6.409}, "sites": [["Sn", "4a", 0, 0, 0], ["Te", "4b", 0.5, 0.5, 0.5]], "relaxed_in": "PBE", "starting_structure": "a measured one from the Crystallography Open Database", "before_relaxation": {"space_group": "Fm-3m", "cell": {"a": 6.32}, "sites": [["Sn", "4a", 0, 0, 0], ["Te", "4b", 0.5, 0.5, 0.5]]}}, "values": {"volume_Å3_per_atom": 32.91, "density_g_per_cm3": 6.21, "formation_energy_eV_per_atom": -0.288, "band_gap_eV": 0.05, "least_direct_gap_eV": 0.05, "magnetic_order": "none"}, "measured": ["Measured at an unlisted temperature: a = 6.320 Å (Russian Journal of Inorganic Chemistry 31, 729, 1986; COD 4031692). The relaxed volume is 4.3% larger."], "notes_on_the_results": {"notes": ["Relaxed SnTe: space group Fm-3m, 2 atoms in the primitive cell, 32.91 Å³ per atom, 6.21 g/cm³", "Neighbours: Sn has 6 Te at 3.20 Å [SnTe₆ octahedron]. Te has 6 Sn at 3.20 Å.", "Formation energy: −0.288 eV per atom, from grey Sn (space group Fd-3m) and trigonal Te (space group P3_121).", "Magnetism: no moments survive from a start with parallel spins.", "Band gap (PBE): 0.05 eV, direct, at L. Spin–orbit coupling, which is left out, may narrow or close this gap. In our tests on 257 tellurides, pooled over methods from PBE and r²SCAN to hybrids and G₀W₀, it took 0.2 eV off the gap in the median, and up to 0.6."]}, "run_times": {"this_calculation": ["PBE single point, 2 runs (2 atoms): 2 s (5×5×5 k-mesh, spin-polarised) and 2 s (8×8×8 k-mesh) on 4 vCPUs (Intel Xeon).", "PBE relaxation, 2 runs (2 atoms, 4 steps): 2 s (7×7×7 k-mesh) and 13 s (15×15×15 k-mesh) on 4 vCPUs (Intel Xeon).", "PBE single point with band energies, 3 runs (2 atoms, 7×7×7 k-mesh): from 1 s (bands at 3 k-points) to 2 s (bands at 15 k-points) on 4 vCPUs (Intel Xeon), summing to 5 s.", "Together these used 96 vCPU-seconds."]}}